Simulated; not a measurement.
{"formula": "AgNb(PO4)2", "space_group": "C2/m", "property": "electric field gradients and quadrupole couplings", "method": {"name": "r²SCAN", "program": "dft", "known_error": "In our tests on 74 crystals, 83 quadrupole couplings of various elements lay typically 10% from the measured ones, and within 25% four times in five, though small ones can be far off."}, "notes": ["The gradients are for atoms at rest. Vzz is the tensor's principal value of largest size. A coupling is the size of eQVzz/h, for the isotope's tabulated quadrupole moment Q (Stone, IAEA, INDC(NDS)-0833, 2021). A site's number counts its element's sites in the structure's order.", "The remaining notes are on the crystal's structure and ground state.", "r²SCAN puts Cu's and Ag's filled d levels too high, so such a compound's gap is typically 0.8 to 1.5 eV too narrow, and can close."], "values": {"sites": {"Ag": {"Vzz_1e21_V_per_m2": -17.7, "asymmetry": 0.02}, "Nb": {"Vzz_1e21_V_per_m2": 3.19, "asymmetry": 0.64, "Vzz_axis": "at 90° to its shortest bond (to O)", "isotope": "93Nb", "quadrupole_coupling_size_MHz": 24.6, "highest_NQR_line_MHz": 3.97}, "P": {"Vzz_1e21_V_per_m2": -4.66, "asymmetry": 0.33}, "O1": {"Vzz_1e21_V_per_m2": 9.23, "asymmetry": 0.0, "isotope": "17O", "quadrupole_coupling_size_MHz": 5.71, "highest_NQR_line_MHz": 1.71}, "O2": {"Vzz_1e21_V_per_m2": 8.81, "asymmetry": 0.41, "isotope": "17O", "quadrupole_coupling_size_MHz": 5.46, "highest_NQR_line_MHz": 1.59}, "O3": {"Vzz_1e21_V_per_m2": 9.42, "asymmetry": 0.08, "isotope": "17O", "quadrupole_coupling_size_MHz": 5.83, "highest_NQR_line_MHz": 1.75}}}, "structure": {"cell": {"a": 8.635, "b": 5.275, "c": 8.038, "beta": 98.95}, "sites": [["Ag", "2a", 0, 0, 0], ["Nb", "2c", 0, 0, 0.5], ["P", "4i", 0.3177, 0, 0.2892], ["O", "4i", 0.1997, 0, 0.4176], ["O", "4i", 0.2401, 0, 0.1112], ["O", "8j", 0.076, 0.2647, 0.6672]], "relaxed_in": "r²SCAN", "starting_structure": "a calculated one from the Alexandria database"}, "ground_state": {"method": "r²SCAN", "program": "dft", "energy_above_hull_meV_per_atom": 16, "magnetic_order": "none"}, "notes_on_the_results": {"notes": ["By Löwdin's projections, Nb's d orbitals hold 2.89 electrons, and dxy + dx²−y² − (dxz + dyz)/2 − dz² is +0.03, with z along the axis of Vzz. These counts move charge from anions to cations, so they compare only between sites with like neighbours, and to about 0.03 electron. A positive imbalance makes Vzz more positive, but uneven p orbitals, which aren't counted, often outweigh it."]}, "run_times": {"this_property": ["r²SCAN single point with electric field gradients (12 atoms, 240 k-points): 17 s on 4 vCPUs (AMD EPYC).", "r²SCAN single point (12 atoms, 240 k-points): 19 s on 4 vCPUs (AMD EPYC).", "Together these used 2.4 vCPU-minutes."]}}